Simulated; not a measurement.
{"step": "Mo((CH3)3CN)(N(CH3)2)2* → Mo(N(CH3)2)2* + (CH3)3CN*", "face": "Mo(321)", "about": "Part of a network of reactions for the thermal atomic layer deposition of Mo on itself. The slab was cut from the crystal at rev-vdW-DF2's lattice (a = 3.149 Å), and is 8.2 Å thick, with its lowest 45% of atoms held. It has narrow (110) terraces, between close-packed steps. In rev-vdW-DF2's tests of this slab with Cl, CO and an adatom, a finer k-mesh than the energies' moved an energy of adsorption by up to 0.02 eV (0.9%), a wider cell (where the site was the same) by 0.010 eV (0.5%), and more held layers by 0.007 eV (0.4%), where the percentages are of those energies' mean size.", "method": "Plane-wave PAW DFT in our DFT code. rev-vdW-DF2 made the structures and vibrations, from starts that learned potentials proposed, and r²SCAN+rVV10, optB88-vdW and RPBE are single points on those structures. optB88-vdW is close kin to rev-vdW-DF2, so their agreement shows little, and RPBE has no dispersion, so it binds large fragments too weakly. A star marks what is adsorbed. Each fragment is alone in its cell on a clean face, where a film that grows is crowded and rough. Energies are electronic, with no zero-point energy unless they say so. The slab is Mo99, with its lowest 45 atoms held, in a cell of 1.67 nm² by 27.5 Å, with a dipole correction. Its k-mesh is 2×2 shifted for structures and 2×2 shifted for energies, which are extrapolated from a Gaussian smearing of 0.2 eV. Each energy had a search for lower electronic states. rev-vdW-DF2's also tested for a magnet, and the other methods have spin only where it found one. Wavenumbers are with the slab held still, so by the reduced mass the stretch of a bond to one of its atoms is too low, by up to about half where that atom is much the lighter. Reactants and products are each at their lowest found, and apart, from runs that aren't among those timed here. Atoms count as bonded within 1.22 times the sum of their covalent radii plus 0.1 Å, and hollows of different stacking aren't told apart.", "search": "The learned potential PET-MAD began 18 scans and 40 guesses with the bonds half made, and refined the lowest, which it also tried at 24 other places. Another learned potential climbed from 32 copies of the lowest tops. DFT tried 2 of the lowest paths, and a lower one may exist. Moves between sites and conformers are taken to be faster than the step. One calculator jumped between all these structures, which is the likely cause of any warning on its trajectory's energy.", "known_errors": ["Against 15 barriers of small molecules on Ru, Rh, Ir and NiAl, derived from measurements (three are those of functionals that match molecular beams, one of them RPBE), the mean absolute error was 0.41 eV (46% of the mean size) in rev-vdW-DF2, 0.50 (55%) in r²SCAN+rVV10, 0.35 (39%) in optB88-vdW and 0.16 (18%) in RPBE. On average rev-vdW-DF2 put the 7 from the gas 0.56 eV (77%) too low, the 5 splittings on the surface 0.29 eV (31%) too low and the 3 recombinations 0.28 eV (22%) too high. In rev-vdW-DF2, 29 differences between them of over 0.2 eV (0.87 on average) were 58% off, and 86% had the right sign. So rev-vdW-DF2 missed our pass mark (0.2 eV and 25%, with differences under 50% off and 85% right in sign). RPBE met it. Trends between faces are barely tested. No measured case had a halogen, a precursor or a large ligand, or was on Mo or a silicide.", "In all 26 whole reactions that were checked against tabulated enthalpies (of metal halides, carbonyls and RuO₄), all four methods put the way from the gaseous precursor to the film too far uphill, by a mean 1.6 to 1.9 eV a molecule (47% to 57% of the mean size). Their spread doesn't show this error, and how it's shared among the steps is unknown.", "A random 162 steps were searched again on PET-MAD alone, about three times as hard and from another seed. In rev-vdW-DF2 its top was over 0.1 eV lower (about 14% of a typical barrier) in 24, and that much higher in 11. Only 10 of the lower ones were converged saddles that lead to the products, and those were at most 0.5 eV lower.", "As a test of the program alone, VASP made r²SCAN+rVV10 single points on the same structures for 1099 steps of smaller fragments without spin. Its barriers differed from our DFT code's by a mean 0.004 eV (0.6% of their mean size), and by at most 0.03."], "outcome": "The top is a saddle that was converged on DFT's forces, with a negative curvature along its mode. DFT relaxations from its two sides gave the structures before and after it. Those could stop at 0.05 eV/Å, so either may be a shelf and no true minimum.", "top_above_the_reactants_eV": {"rev-vdW-DF2": 0.38, "r²SCAN+rVV10": 0.37, "optB88-vdW": 0.41, "RPBE": 0.27, "range": "0.14 eV, 39% of their mean size (0.04 eV without RPBE)"}, "reaction_energy_eV": {"rev-vdW-DF2": -0.81, "r²SCAN+rVV10": -0.85, "optB88-vdW": -0.76, "RPBE": -1.13, "range": "0.37 eV, 42% of their mean size (0.09 eV without RPBE)", "signs": "agree"}, "rates": {"about": "By transition-state theory, at kT/h over the highest in free energy of the top and the two sides, with no tunnelling, diffusion or count of equivalent paths. Where two fragments meet, a constant is per site, and is to be multiplied by both coverages. The adsorbate's atoms vibrate harmonically on a rigid slab, with imaginary modes and those under 50 cm⁻¹ raised to that, which understates the entropy of what is loosely bound.", "°C": [200, 300, 400], "forward": {"rev-vdW-DF2_zero_point_change_to_the_top_eV": -0.04, "rev-vdW-DF2_prefactor_over_the_top_at_300_°C_per_s": "2.9e+12", "log10_rate_constant_per_s": {"rev-vdW-DF2": [8.7, 9.4, 9.9], "r²SCAN+rVV10": [8.9, 9.5, 10.0], "optB88-vdW": [8.4, 9.2, 9.7], "RPBE": [9.9, 10.4, 10.7], "range": [1.5, 1.2, 1.0], "range_without_RPBE": [0.5, 0.3, 0.3]}}, "backward": {"rev-vdW-DF2_zero_point_change_to_the_top_eV": -0.01, "rev-vdW-DF2_prefactor_over_the_top_at_300_°C_per_s": "4.4e+11", "log10_rate_constant_per_s": {"rev-vdW-DF2": [-0.9, 1.3, 2.8], "r²SCAN+rVV10": [-1.2, 1.0, 2.6], "optB88-vdW": [-0.7, 1.5, 3.0], "RPBE": [-3.1, -0.6, 1.3], "range": [2.4, 2.1, 1.7], "range_without_RPBE": [0.5, 0.5, 0.4]}}}, "in_rev-vdW-DF2": {"apart": {"Mo((CH3)3CN)(N(CH3)2)2*": "Mo to 6 Mo; N to 2 Mo; N to 1 Mo (×2)", "Mo(N(CH3)2)2*": "Mo to 6 Mo; N to 1 Mo (×2)", "(CH3)3CN*": "N to 3 Mo"}, "along_the_path": {"before": {"eV_against_the_top_on_the_structures_mesh": -0.04, "parting_Mo1–N15_Å": 2.22, "bonded": "Mo to 5 Mo; N to 2 Mo; N to 1 Mo (×2); C to 1 Mo"}, "top": {"eV_against_the_top_on_the_structures_mesh": 0.0, "parting_Mo1–N15_Å": 2.51, "bonded": "Mo to 5 Mo; N to 2 Mo; N to 1 Mo (×2); C to 1 Mo"}, "after": {"eV_against_the_top_on_the_structures_mesh": -1.19, "parting_Mo1–N15_Å": 4.19, "bonded": "Mo to 6 Mo; N to 3 Mo; N to 1 Mo (×2)"}}, "at_the_top": {"bonds_to_the_slab_Å": {"Mo1–Mo(s)": [2.45, 2.69, 2.82, 3.01, 3.01], "N15–Mo(s)": [2.08, 2.08], "N20–Mo(s)": [2.21], "C25–Mo(s)": [2.65], "N29–Mo(s)": [2.16]}, "own_bonds_Å": {"C2–C6": 1.54, "C6–C7": 1.54, "C6–C11": 1.54, "Mo1–N15": 2.51, "C6–N15": 1.49, "Mo1–N20": 2.14, "C16–N20": 1.46, "N20–C21": 1.47, "Mo1–N29": 2.19, "C25–N29": 1.47, "N29–C30": 1.47}, "bader_charge_e": -1.23, "bader_charges_e": {"Mo1": 0.78, "C2": 0.02, "C6": 0.35, "C7": 0.01, "C11": -0.0, "N15": -1.17, "C16": 0.26, "N20": -1.1, "C21": 0.28, "C25": 0.27, "N29": -1.11, "C30": 0.3}, "work_function_eV": {"clean": 4.46, "with_it": 3.57}, "d_band_centre_of_the_bonded_atoms_when_clean_eV": -0.18, "largest_move_of_a_slab_atom_Å": 0.2, "wavenumbers_cm-1": "67i 64 73 86 88 104 111 124 144 151 157 186 188 195 211 218 224 231 242 254 256 278 284 289 291 299 331 356 381 437 448 479 489 501 521 755 867 883 888 893 896 919 994 998 1001 1012 1042 1054 1082 1091 1102 1105 1143 1169 1172 1184 1192 1329 1331 1335 1352 1362 1371 1375 1386 1395 1404 1406 1413 1415 1418 1421 1427 1437 1438 1446 1451 1469 2674 2691 2782 2797 2851 2875 2894 2910 2910 2916 2923 2925 2936 2958 2969 2980 2987 2989 2997 3011 3022", "structure_Å": "Mo1 0.00 0.00 1.01; C2 1.72 -0.14 3.95; H3 1.87 -0.54 4.96; H4 1.73 0.96 4.02; H5 0.71 -0.45 3.61; C6 2.80 -0.64 2.98; C7 3.00 -2.15 3.15; H8 3.24 -2.40 4.20; H9 2.09 -2.71 2.87; H10 3.82 -2.51 2.51; C11 4.13 0.07 3.32; H12 4.42 -0.12 4.37; H13 4.95 -0.31 2.68; H14 4.04 1.16 3.17; N15 2.43 -0.31 1.57; C16 1.40 2.78 1.84; H17 2.20 2.49 1.11; H18 1.24 3.88 1.85; H19 1.83 2.51 2.82; N20 0.16 2.07 1.54; C21 -0.82 2.38 2.59; H22 -1.76 1.82 2.43; H23 -0.42 2.14 3.60; H24 -1.08 3.46 2.57; C25 -0.74 -2.61 2.77; H26 -1.57 -3.22 3.17; H27 -0.04 -3.30 2.22; H28 -0.15 -2.22 3.62; N29 -1.26 -1.57 1.87; C30 -2.57 -1.10 2.34; H31 -3.02 -0.41 1.60; H32 -3.28 -1.95 2.45; H33 -2.49 -0.59 3.32; Mo(s) -0.88 -0.65 -1.44; Mo(s) 1.48 0.70 -1.52; Mo(s) -0.52 2.29 -0.55; Mo(s) 1.68 -1.50 0.04; Mo(s) -0.79 -2.76 0.13; Mo(s) 3.90 -0.03 0.13"}}, "notes": ["Whatever has over nine atoms other than H is in a wider cell than the rest. Each energy is taken against its own cell's clean slab."], "run_times": ["a search for a fragment's poses with the learned potential PET-MAD (132 atoms): 1,114 s on 16 vCPUs (AMD EPYC).", "a search for a step's saddles with the learned potential PET-MAD (132 atoms): 2,790 s on 16 vCPUs (AMD EPYC).", "rev-vdW-DF2 search for a saddle and its ends in our DFT code, with the learned potential PET-MAD choosing the steps (132 atoms): 1,994 s on 16 vCPUs (AMD EPYC).", "rev-vdW-DF2 relaxation of a slab in our DFT code (99 atoms): 82 s on 16 vCPUs (AMD EPYC).", "rev-vdW-DF2 single point on a slab in our DFT code, with a search for lower electronic states, 3 runs (99 to 132 atoms): 55 to 866 s each on 16 vCPUs (AMD EPYC).", "r²SCAN+rVV10 single point on a slab in our DFT code, with a search for lower electronic states, 2 runs (99 to 132 atoms): 239 to 347 s each on 16 vCPUs (AMD EPYC).", "optB88-vdW single point on a slab in our DFT code, with a search for lower electronic states, 2 runs (99 to 132 atoms): 90 to 105 s each on 16 vCPUs (AMD EPYC).", "RPBE single point on a slab in our DFT code, with a search for lower electronic states, 2 runs (99 to 132 atoms): 40 to 61 s each on 16 vCPUs (AMD EPYC).", "searches for saddles and their ends with a learned potential, and not DFT (132 atoms): 49 s on one shared H100.", "rev-vdW-DF2 force constants of an adsorbate by finite differences in our DFT code, 6 runs (132 atoms): 1,097 to 2,719 s each on 16 vCPUs (AMD EPYC, Intel Xeon)."]}